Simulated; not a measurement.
{"formula": "TaOSe", "space_group": "P2_1/c", "property": "spin–orbit splittings at the band edges", "method": {"name": "r²SCAN with spin–orbit coupling", "program": "dft", "known_error": "In our tests on 11 semiconductors with no atom heavier than tellurium, r²SCAN's split-off energies were typically 5% under the measured ones (in Carrier and Wei, arXiv:cond-mat/0403409), while its gaps are usually too narrow, and its spin splittings have had only one test against measurement (Sakano et al., arXiv:1205.3005)."}, "notes": ["The bands, and so the gap, were made self-consistent with spin–orbit coupling, with no atom moved.", "The crystal has an inversion, which with time reversal keeps every level twofold, so no band's spins are split.", "Coordinates of k are in the reciprocal axes of the conventional cell.", "The remaining notes are on the crystal's structure and ground state.", "The ground state's two gaps alone don't show whether spin–orbit coupling has inverted the bands."], "caution": "The crystal's structure or ground state is in some doubt; see the notes after the results.", "structure": {"cell": {"a": 6.324, "b": 6.475, "c": 5.527, "beta": 105.77}, "sites": [["Ta", "4e", 0.017, 0.1209, 0.2805], ["O", "4e", 0.1284, 0.633, 0.6308], ["Se", "4e", 0.3128, 0.0984, 0.6931]], "relaxed_in": "r²SCAN+rVV10", "starting_structure": "a calculated one from the Alexandria database"}, "values": {"r²SCAN_gap_without_the_coupling_eV": 0.11, "r²SCAN_gap_with_the_coupling_eV": 0.07, "valence_top_at": "zone-boundary point k = (0.5, 0, 0)", "conduction_bottom_at": "zone-boundary point k = (0.5, 0, 0)", "valence_spin_splitting_meV": 0, "valence_spin_splitting_coefficient_α_eV_Å": 0, "conduction_spin_splitting_meV": 0, "conduction_spin_splitting_coefficient_α_eV_Å": 0}, "ground_state": {"method": "r²SCAN+rVV10", "program": "dft", "energy_above_hull_meV_per_atom": 95, "magnetic_order": "none"}, "notes_on_the_results": {"notes": ["Without the coupling, neither edge is a threefold level that lies clear of the other bands, so no split-off energy is given.", "The remaining notes are on the crystal's structure and ground state.", "In r²SCAN+rVV10, a gap as narrow as this crystal's is often half the real one, or less."]}, "run_times": {"this_property": ["r²SCAN single point, 2 runs (12 atoms): 9 s (40 k-points) and 20 s (180 k-points) on 4 vCPUs (AMD EPYC).", "r²SCAN single point with band energies (12 atoms, 120 k-points, bands at 198 k-points): 20 s on 16 vCPUs (Intel Xeon).", "r²SCAN single point with band energies, 2 runs (12 atoms, 120 k-points): 14 s (bands at 10 k-points) and 21 s (bands at 31 k-points) on 4 vCPUs (Intel Xeon).", "r²SCAN+SOC single point with band energies (12 atoms, 72 k-points, with a search for the band edges over many further k-points): 18 s on 16 vCPUs (Intel Xeon).", "Together these used 14 vCPU-minutes."]}}